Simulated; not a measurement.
{"formula": "C15H13ClN4O", "space_group": "P-1", "property": "band gap", "method": {"name": "HSE06, without phonons or spin–orbit coupling, but for the values that name the coupling", "program": "dft", "known_error": "In our tests on crystals of molecules or rare-gas atoms, HSE06's gap was 2 to 4.6 eV narrower than our G₀W₀'s and 3.8 narrower than one measured band gap, though 0.3 above one edge of absorption."}, "notes": ["HSE06's band edges were sought on its k-mesh, at points where the ground state's bands lie at or near their edges, and where its own levels pointed to a narrower gap. So a place that symmetry doesn't fix is usually taken from those bands, and is only rough.", "Coordinates of k are in the reciprocal axes of the conventional cell."], "values": {"band_gap_eV": 4.24, "gap_type": "indirect", "valence_top_at": "Γ", "conduction_bottom_at": "zone-boundary point k = (0.5, 0, 0)", "least_direct_gap_eV": 4.28, "least_direct_gap_at": "near k = (0.33, 0.04, −0.25)", "band_gap_with_spin_orbit_eV": 4.24}, "structure": {"cell": {"a": 7.029, "b": 7.342, "c": 14.095, "alpha": 88.55, "beta": 78.74, "gamma": 71.33}, "sites": [["C", "2i", 0.0011, 0.1709, 0.127], ["C", "2i", 0.0286, 0.0522, 0.205], ["C", "2i", 0.0703, 0.329, 0.1192], ["C", "2i", 0.1301, 0.0927, 0.2728], ["C", "2i", 0.1675, 0.3707, 0.189], ["C", "2i", 0.2009, 0.2492, 0.2658], ["C", "2i", 0.2313, 0.518, 0.5178], ["C", "2i", 0.2323, 0.547, 0.1835], ["C", "2i", 0.2322, 0.3327, 0.5422], ["C", "2i", 0.2825, 0.6291, 0.5805], ["C", "2i", 0.2839, 0.2596, 0.6284], ["C", "2i", 0.3338, 0.5576, 0.6676], ["C", "2i", 0.3341, 0.372, 0.6925], ["C", "2i", 0.3825, 0.2872, 0.783], ["C", "2i", 0.5007, 0.2211, 0.9209], ["H", "2i", 0.0342, 0.065, 0.7861], ["H", "2i", 0.0462, 0.4237, 0.0593], ["H", "2i", 0.0788, 0.8583, 0.9264], ["H", "2i", 0.1614, 0.6436, 0.1304], ["H", "2i", 0.1928, 0.5741, 0.4497], ["H", "2i", 0.1829, 0.6243, 0.2539], ["H", "2i", 0.1933, 0.2441, 0.4936], ["H", "2i", 0.2838, 0.7728, 0.5615], ["H", "2i", 0.2777, 0.279, 0.3203], ["H", "2i", 0.2877, 0.1146, 0.647], ["H", "2i", 0.3716, 0.6451, 0.7167], ["H", "2i", 0.4107, -0.0302, 0.9348], ["H", "2i", 0.5104, 0.4158, 0.0939], ["O", "2i", 0.4184, 0.7706, 0.009], ["N", "2i", 0.3457, 0.1293, 0.8134], ["N", "2i", 0.4167, 0.0913, 0.8977], ["N", "2i", 0.4577, 0.4897, 0.1593], ["N", "2i", 0.4752, 0.3504, 0.8474], ["Cl", "2i", 0.1598, 0.9484, 0.3724]], "relaxed_in": "r²SCAN+rVV10", "starting_structure": "a measured one from the Crystallography Open Database"}, "ground_state": {"method": "r²SCAN+rVV10", "program": "dft", "energy_above_hull_meV_per_atom": 275, "band_gap_eV": 3.45, "magnetic_order": "none"}, "notes_on_the_results": {"notes": ["Spin–orbit coupling doesn't change the gap in r²SCAN on this structure, and so is taken not to change HSE06's.", "The remaining notes are on the crystal's structure and ground state.", "Its volume ends 6% smaller than in the measured structure from which it began. The calculation leaves out thermal and zero-point expansion."]}, "run_times": {"this_property": ["HSE06 single point with band energies (68 atoms, 12 k-points, bands at 7 k-points): 34 s on 32 vCPUs (Intel Xeon).", "r²SCAN single point, 2 runs (68 atoms): 11 s (18 k-points) and 22 s (60 k-points) on 16 vCPUs (Intel Xeon).", "r²SCAN single point with band energies, 2 runs (68 atoms, 18 k-points): 23 s (bands at 73 k-points) and 32 s (bands at 52 k-points) on 16 vCPUs.", "r²SCAN+SOC single point with band energies (68 atoms, 18 k-points, with a search for the band edges over many further k-points): 52 s on 16 vCPUs (Intel Xeon).", "Together these used 55 vCPU-minutes.", "Of these, the runs added for a study of the band edges with spin–orbit coupling (methods run: r²SCAN, r²SCAN+SOC) used 37 vCPU-minutes.", "A calculation may also rest on runs that weren't added for it."]}}